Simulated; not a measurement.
{"formula": "MgCrAu6", "space_group": "P4/mmm", "property": "magnetic moments under pressure", "method": {"name": "r²SCAN, from cells of slightly less and more volume with the shape and atoms relaxed, at 0 K", "program": "dft", "known_error": "In our tests of r²SCAN on three strongly magnetic metals, the net moment's fall with pressure was within 12% of the measured one in two of them, but three times too small in YFe₂, and in 29 crystals whose d ln m/d ln V was 1 or more, another meta-GGA found no magnetic order in half, and typically differed by a factor of two in the rest."}, "notes": ["The values leave out spin–orbit coupling.", "The remaining notes are on the crystal's structure and ground state.", "r²SCAN puts the magnetic metals Cr, Fe and Co too low in energy beside many of their compounds, so one that has been made can seem unstable, most of all where that element is among its competing phases.", "r²SCAN can give a metal moments that are too large, or that the real one lacks, and can choose the wrong order."], "caution": "The crystal's structure or ground state is in some doubt; see the notes after the results.", "structure": {"cell": {"a": 4.093, "c": 8.215}, "sites": [["Mg", "1a", 0, 0, 0], ["Cr", "1b", 0, 0, 0.5], ["Au", "1c", 0.5, 0.5, 0], ["Au", "1d", 0.5, 0.5, 0.5], ["Au", "4i", 0, 0.5, 0.2509]], "relaxed_in": "r²SCAN", "starting_structure": "a calculated one from the Alexandria database"}, "values": {"log_moment_slope_with_log_volume": 0.06, "hydrostatic_bulk_modulus_GPa": 132}, "ground_state": {"method": "r²SCAN", "program": "dft", "energy_above_hull_meV_per_atom": 33, "magnetic_order": "ferromagnetic", "kind_of_order_is_decided_in_this_method": false}, "notes_on_the_results": {"notes": ["With 2% less and more volume (steps of 0.02 in ln V), and the shape and atoms relaxed, in the same magnetic order, the pressure changes by +2.78 and −2.49 GPa, which is a bulk modulus of 132 GPa. Each 1% of volume changes a by 0.33% and c by 0.33%.", "The integral of the spin density's size, which is 0.58 μB per atom, changes by −0.12% when squeezed and by +0.12% when stretched, so d ln m/d ln V is 0.06. The net moment changes by −0.003 and +0.002 μB per formula unit.", "The remaining notes are on the crystal's structure and ground state.", "The magnetic order is undecided, since the lowest states are too close to rank with confidence."]}, "run_times": {"this_property": ["r²SCAN relaxation in a fixed cell, 5 runs (8 atoms, 648 k-points, spin-polarised): from 9 s (1 step) to 28 s (2 steps) on 16 vCPUs, summing to 73 s."]}}